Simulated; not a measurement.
{"material": "amorphous Si₀.₉Tm₀.₁O₁.₉₅ on 4H-SiC", "family": "amorphous insulators on GaN and silicon carbide", "design": {"channel": "4H-SiC", "host": "Si", "guest": "Tm", "share": 0.1, "nitrogen": 0}, "what": "one periodic stack of amorphous Si₀.₉Tm₀.₁O₁.₉₅ and 4H-SiC(0001), with two interfaces", "formula": "Tm4C120H24O82Si152", "method": "Quenched from the melt with the learned potential PET-MAD, and partly relaxed in r²SCAN (our DFT code) with the channel's inner planes held. The barriers use this stack's line-up, HSE06 edges for the channel, and dielectric-dependent PBE0 edges for the vibrating glass. The channel is two mirrored halves, whose backs are capped with hydrogen and face each other across a gap.", "check_against_measurements": {"summary": "Barriers for holes were compared with 18 photoemission values from three groups, mostly of simple oxides on GaN. A change of insulator within one group's values was 0.63 eV off, against 1.03 eV for predicting no change, but among the metal oxides alone it was hardly better than predicting no change. Barriers for electrons failed the same check (1.6 eV off, no better than no change), and oxynitrides, the interface's own dipole and the other properties are unchecked.", "properties": {"barrier for holes": {"bar": "missed, with an error in a change of 0.63 eV, where 0.5 was allowed and predicting no change gives 1.03", "least_change_taken_as_resolved": "0.65 eV"}}, "failed": {"barrier for electrons": "an error in a change of 1.63 eV, against a bar of 0.50 and 1.60 for predicting no change"}}, "known_limit": "Against 12 measured cases on GaN and SiC, ten of this method's conduction edges were within about 0.8 eV, as often high as low. MgO's was about 3 eV too low, and that of an oxide of Al and Ti 1.5 eV too high. So a change in the barrier for electrons between insulators was no better than predicting none. Where our DFT code holds a lanthanide's 4f shell in the core, it uses pslibrary's PAW files with an added f projector. That projector was set by agreement with VASP, so a repeat in VASP isn't wholly independent.", "caveats": ["The learned potential treated Tm as Lu. DFT has Tm with its 4f shell in the core, so the edges leave out any 4f levels.", "By our own rule, a cell is partly crystallised if its cations' strongest Bragg peak is over half a perfect crystal's. Glassy ones have 0.15 to 0.4 of it, and some lie between.", "The hybrid's gaps of these glasses can miss those of real films by about 2 eV either way. Silica's is 9.9 eV against a measured 8.9 (Afanas'ev and Stesmans, 2000), and MgO's barriers on GaN are 2.3 eV for holes and 0.1 for electrons, against a measured 1.2 and 2.8 (Supardan and colleagues, 2019)."], "against_photoemission": "This very pair wasn't compared. In the check's SiO₂ on 4H-SiC, the insulator's conduction edge over the channel's valence edge is 0.13 eV above one group's measured value, and the barrier for holes is 0.88 eV above one group's measured value. This design may miss by another amount.", "quench_ps": 13.8, "partly_crystallised": false, "strongest_bragg_peak_of_the_cations": 0.216, "barriers_ev": {"electrons": 2.66, "holes": 3.136}, "r2scan_gap_at_one_k_point_ev": 2.905, "largest_force_left_ev_angstrom": 0.099, "structure_from_learned_potential": {"lattice_angstrom": [[9.228, 5.328, 0.0], [-9.228, 5.328, 0.0], [0.0, 0.0, 45.389]], "sites_fractional": [["Si", 0.0037, 0.4992, 0.606], ["Si", 0.1642, 0.8319, 0.6027], ["Si", 0.003, 0.012, 0.6043], ["Si", 0.1738, 0.3368, 0.6018], ["Si", 0.3328, 0.6672, 0.601], ["Si", 0.3399, 0.1652, 0.6037], ["Si", 0.497, 0.4985, 0.6046], ["Si", 0.6634, 0.8394, 0.6035], ["Si", 0.4919, 0.9938, 0.6034], ["Si", 0.6713, 0.3414, 0.6042], ["Si", 0.834, 0.6776, 0.6073], ["Si", 0.8319, 0.1674, 0.602], ["C", 0.1636, 0.6647, 0.5891], ["C", 0.3306, 0.998, 0.5887], ["C", 0.1731, 0.1692, 0.5897], ["C", 0.3366, 0.5031, 0.5886], ["C", 0.4987, 0.8344, 0.5882], ["C", 0.5026, 0.3357, 0.5901], ["C", 0.6649, 0.6686, 0.5921], ["C", 0.8334, 0.0015, 0.5891], ["C", 0.6626, 0.1672, 0.5913], ["C", 0.8395, 0.5089, 0.5921], ["C", 0.9996, 0.8397, 0.5918], ["C", 0.0024, 0.3344, 0.5901], ["Si", 0.1653, 0.6657, 0.548], ["Si", 0.3328, 0.9996, 0.5478], ["Si", 0.1678, 0.1665, 0.5482], ["Si", 0.3343, 0.5006, 0.5476], ["Si", 0.4999, 0.8337, 0.5475], ["Si", 0.5004, 0.3338, 0.5485], ["Si", 0.6663, 0.6666, 0.5492], ["Si", 0.8334, 1.0, 0.548], ["Si", 0.6653, 0.1666, 0.5487], ["Si", 0.8351, 0.5026, 0.5494], ["Si", 0.9994, 0.8343, 0.549], ["Si", 0.0005, 0.3341, 0.5483], ["C", 0.1667, 0.5, 0.5345], ["C", 0.3333, 0.8333, 0.5345], ["C", 0.1667, 1.0, 0.5345], ["C", 0.3333, 0.3333, 0.5345], ["C", 0.5, 0.6667, 0.5345], ["C", 0.5, 0.1667, 0.5345], ["C", 0.6667, 0.5, 0.5345], ["C", 0.8333, 0.8333, 0.5345], ["C", 0.6667, 1.0, 0.5345], ["C", 0.8333, 0.3333, 0.5345], ["C", 0.0, 0.6667, 0.5345], ["C", 0.0, 0.1667, 0.5345], ["Si", 0.1667, 0.5, 0.4928], ["Si", 0.3333, 0.8333, 0.4928], ["Si", 0.1667, 1.0, 0.4928], ["Si", 0.3333, 0.3333, 0.4928], ["Si", 0.5, 0.6667, 0.4928], ["Si", 0.5, 0.1667, 0.4928], ["Si", 0.6667, 0.5, 0.4928], ["Si", 0.8333, 0.8333, 0.4928], ["Si", 0.6667, 1.0, 0.4928], ["Si", 0.8333, 0.3333, 0.4928], ["Si", 0.0, 0.6667, 0.4928], ["Si", 0.0, 0.1667, 0.4928], ["C", 0.1667, 0.6667, 0.4789], ["C", 0.3333, 0.0, 0.4789], ["C", 0.1667, 0.1667, 0.4789], ["C", 0.3333, 0.5, 0.4789], ["C", 0.5, 0.8333, 0.4789], ["C", 0.5, 0.3333, 0.4789], ["C", 0.6667, 0.6667, 0.4789], ["C", 0.8333, 0.0, 0.4789], ["C", 0.6667, 0.1667, 0.4789], ["C", 0.8333, 0.5, 0.4789], ["C", 0.0, 0.8333, 0.4789], ["C", 0.0, 0.3333, 0.4789], ["Si", 0.1667, 0.6667, 0.4373], ["Si", 0.3333, 0.0, 0.4373], ["Si", 0.1667, 0.1667, 0.4373], ["Si", 0.3333, 0.5, 0.4373], ["Si", 0.5, 0.8333, 0.4373], ["Si", 0.5, 0.3333, 0.4373], ["Si", 0.6667, 0.6667, 0.4373], ["Si", 0.8333, 0.0, 0.4373], ["Si", 0.6667, 0.1667, 0.4373], ["Si", 0.8333, 0.5, 0.4373], ["Si", 0.0, 0.8333, 0.4373], ["Si", 0.0, 0.3333, 0.4373], ["C", 1.0, 0.5, 0.4236], ["C", 0.1667, 0.8333, 0.4236], ["C", 0.0, 0.0, 0.4236], ["C", 0.1667, 0.3333, 0.4236], ["C", 0.3333, 0.6667, 0.4236], ["C", 0.3333, 0.1667, 0.4236], ["C", 0.5, 0.5, 0.4236], ["C", 0.6667, 0.8333, 0.4236], ["C", 0.5, 1.0, 0.4236], ["C", 0.6667, 0.3333, 0.4236], ["C", 0.8333, 0.6667, 0.4236], ["C", 0.8333, 0.1667, 0.4236], ["Si", 1.0, 0.5, 0.3819], ["Si", 0.1667, 0.8333, 0.3819], ["Si", 0.0, 0.0, 0.3819], ["Si", 0.1667, 0.3333, 0.3819], ["Si", 0.3333, 0.6667, 0.3819], ["Si", 0.3333, 0.1667, 0.3819], ["Si", 0.5, 0.5, 0.3819], ["Si", 0.6667, 0.8333, 0.3819], ["Si", 0.5, 1.0, 0.3819], ["Si", 0.6667, 0.3333, 0.3819], ["Si", 0.8333, 0.6667, 0.3819], ["Si", 0.8333, 0.1667, 0.3819], ["C", 0.1667, 0.6667, 0.368], ["C", 0.3333, 0.0, 0.368], ["C", 0.1667, 0.1667, 0.368], ["C", 0.3333, 0.5, 0.368], ["C", 0.5, 0.8333, 0.368], ["C", 0.5, 0.3333, 0.368], ["C", 0.6667, 0.6667, 0.368], ["C", 0.8333, 0.0, 0.368], ["C", 0.6667, 0.1667, 0.368], ["C", 0.8333, 0.5, 0.368], ["C", 0.0, 0.8333, 0.368], ["C", 0.0, 0.3333, 0.368], ["H", 0.1667, 0.6667, 0.3444], ["H", 0.3333, 0.0, 0.3444], ["H", 0.1667, 0.1667, 0.3444], ["H", 0.3333, 0.5, 0.3444], ["H", 0.5, 0.8333, 0.3444], ["H", 0.5, 0.3333, 0.3444], ["H", 0.6667, 0.6667, 0.3444], ["H", 0.8333, 0.0, 0.3444], ["H", 0.6667, 0.1667, 0.3444], ["H", 0.8333, 0.5, 0.3444], ["H", 0.0, 0.8333, 0.3444], ["H", 0.0, 0.3333, 0.3444], ["Si", 0.0024, 0.5025, 0.9998], ["Si", 0.1641, 0.8352, 0.0009], ["Si", 0.9978, 0.9999, 0.0016], ["Si", 0.1696, 0.3386, 0.0018], ["Si", 0.3355, 0.6702, 0.0015], ["Si", 0.327, 0.1633, 0.9992], ["Si", 0.5031, 0.5054, 0.0001], ["Si", 0.6675, 0.8328, 0.0011], ["Si", 0.4986, 0.9993, 0.9993], ["Si", 0.6608, 0.3331, 0.9975], ["Si", 0.8321, 0.6696, 0.0008], ["Si", 0.8379, 0.1664, 0.998], ["C", 0.1667, 0.6692, 0.0141], ["C", 0.3333, 0.0011, 0.0139], ["C", 0.1655, 0.1689, 0.0142], ["C", 0.3368, 0.5039, 0.0148], ["C", 0.5014, 0.8356, 0.0139], ["C", 0.4955, 0.3326, 0.0124], ["C", 0.667, 0.6674, 0.0157], ["C", 0.8324, 0.0009, 0.014], ["C", 0.6684, 0.1684, 0.0113], ["C", 0.8323, 0.4995, 0.0118], ["C", 0.9983, 0.8336, 0.0151], ["C", 0.9996, 0.3348, 0.0137], ["Si", 0.1664, 0.6671, 0.0557], ["Si", 0.3336, 0.0004, 0.0554], ["Si", 0.1668, 0.1672, 0.0557], ["Si", 0.3345, 0.5008, 0.056], ["Si", 0.5002, 0.8338, 0.0556], ["Si", 0.499, 0.3329, 0.0548], ["Si", 0.6666, 0.6667, 0.0562], ["Si", 0.8331, 0.0003, 0.0556], ["Si", 0.6672, 0.1673, 0.0544], ["Si", 0.833, 0.4994, 0.0548], ["Si", 0.9994, 0.8331, 0.0561], ["Si", 0.9993, 0.3333, 0.0554], ["C", 0.1667, 0.5, 0.0692], ["C", 0.3333, 0.8333, 0.0692], ["C", 0.1667, 1.0, 0.0692], ["C", 0.3333, 0.3333, 0.0692], ["C", 0.5, 0.6667, 0.0692], ["C", 0.5, 0.1667, 0.0692], ["C", 0.6667, 0.5, 0.0692], ["C", 0.8333, 0.8333, 0.0692], ["C", 0.6667, 1.0, 0.0692], ["C", 0.8333, 0.3333, 0.0692], ["C", 0.0, 0.6667, 0.0692], ["C", 0.0, 0.1667, 0.0692], ["Si", 0.1667, 0.5, 0.1109], ["Si", 0.3333, 0.8333, 0.1109], ["Si", 0.1667, 1.0, 0.1109], ["Si", 0.3333, 0.3333, 0.1109], ["Si", 0.5, 0.6667, 0.1109], ["Si", 0.5, 0.1667, 0.1109], ["Si", 0.6667, 0.5, 0.1109], ["Si", 0.8333, 0.8333, 0.1109], ["Si", 0.6667, 1.0, 0.1109], ["Si", 0.8333, 0.3333, 0.1109], ["Si", 0.0, 0.6667, 0.1109], ["Si", 0.0, 0.1667, 0.1109], ["C", 0.1667, 0.6667, 0.1248], ["C", 0.3333, 0.0, 0.1248], ["C", 0.1667, 0.1667, 0.1248], ["C", 0.3333, 0.5, 0.1248], ["C", 0.5, 0.8333, 0.1248], ["C", 0.5, 0.3333, 0.1248], ["C", 0.6667, 0.6667, 0.1248], ["C", 0.8333, 0.0, 0.1248], ["C", 0.6667, 0.1667, 0.1248], ["C", 0.8333, 0.5, 0.1248], ["C", 0.0, 0.8333, 0.1248], ["C", 0.0, 0.3333, 0.1248], ["Si", 0.1667, 0.6667, 0.1664], ["Si", 0.3333, 0.0, 0.1664], ["Si", 0.1667, 0.1667, 0.1664], ["Si", 0.3333, 0.5, 0.1664], ["Si", 0.5, 0.8333, 0.1664], ["Si", 0.5, 0.3333, 0.1664], ["Si", 0.6667, 0.6667, 0.1664], ["Si", 0.8333, 0.0, 0.1664], ["Si", 0.6667, 0.1667, 0.1664], ["Si", 0.8333, 0.5, 0.1664], ["Si", 0.0, 0.8333, 0.1664], ["Si", 0.0, 0.3333, 0.1664], ["C", 1.0, 0.5, 0.1802], ["C", 0.1667, 0.8333, 0.1802], ["C", 0.0, 0.0, 0.1802], ["C", 0.1667, 0.3333, 0.1802], ["C", 0.3333, 0.6667, 0.1802], ["C", 0.3333, 0.1667, 0.1802], ["C", 0.5, 0.5, 0.1802], ["C", 0.6667, 0.8333, 0.1802], ["C", 0.5, 1.0, 0.1802], ["C", 0.6667, 0.3333, 0.1802], ["C", 0.8333, 0.6667, 0.1802], ["C", 0.8333, 0.1667, 0.1802], ["Si", 1.0, 0.5, 0.2219], ["Si", 0.1667, 0.8333, 0.2219], ["Si", 0.0, 0.0, 0.2219], ["Si", 0.1667, 0.3333, 0.2219], ["Si", 0.3333, 0.6667, 0.2219], ["Si", 0.3333, 0.1667, 0.2219], ["Si", 0.5, 0.5, 0.2219], ["Si", 0.6667, 0.8333, 0.2219], ["Si", 0.5, 1.0, 0.2219], ["Si", 0.6667, 0.3333, 0.2219], ["Si", 0.8333, 0.6667, 0.2219], ["Si", 0.8333, 0.1667, 0.2219], ["C", 0.1667, 0.6667, 0.2358], ["C", 0.3333, 0.0, 0.2358], ["C", 0.1667, 0.1667, 0.2358], ["C", 0.3333, 0.5, 0.2358], ["C", 0.5, 0.8333, 0.2358], ["C", 0.5, 0.3333, 0.2358], ["C", 0.6667, 0.6667, 0.2358], ["C", 0.8333, 0.0, 0.2358], ["C", 0.6667, 0.1667, 0.2358], ["C", 0.8333, 0.5, 0.2358], ["C", 0.0, 0.8333, 0.2358], ["C", 0.0, 0.3333, 0.2358], ["H", 0.1667, 0.6667, 0.2594], ["H", 0.3333, 0.0, 0.2594], ["H", 0.1667, 0.1667, 0.2594], ["H", 0.3333, 0.5, 0.2594], ["H", 0.5, 0.8333, 0.2594], ["H", 0.5, 0.3333, 0.2594], ["H", 0.6667, 0.6667, 0.2594], ["H", 0.8333, 0.0, 0.2594], ["H", 0.6667, 0.1667, 0.2594], ["H", 0.8333, 0.5, 0.2594], ["H", 0.0, 0.8333, 0.2594], ["H", 0.0, 0.3333, 0.2594], ["O", 0.8349, 0.1667, 0.6377], ["Si", 0.7768, 0.6526, 0.772], ["O", 0.9111, 0.3238, 0.7653], ["O", 0.0136, 0.4875, 0.6424], ["O", 0.043, 0.7842, 0.8305], ["O", 0.6847, 0.0736, 0.8649], ["O", 0.1017, 0.5213, 0.7008], ["Si", 0.4911, 0.0008, 0.9284], ["O", 0.8301, 0.3554, 0.6859], ["Si", 0.664, 0.8831, 0.674], ["O", 0.648, 0.7279, 0.6828], ["O", 0.8151, 0.6746, 0.9649], ["Si", 0.6671, 0.9553, 0.8881], ["O", 0.7764, 0.3728, 0.8078], ["O", 0.0337, 0.5114, 0.9632], ["O", 0.0763, 0.3747, 0.8696], ["O", 0.8355, 0.743, 0.8648], ["Si", 0.6744, 0.6781, 0.951], ["O", 0.901, 0.8077, 0.7587], ["Si", 0.0768, 0.085, 0.8122], ["O", 0.7417, 0.5412, 0.6875], ["O", 0.218, 0.0713, 0.8095], ["O", 0.1237, 0.2052, 0.8375], ["Si", 0.6242, 0.3238, 0.926], ["O", 0.2965, 0.2718, 0.7638], ["Si", 0.8905, 0.7808, 0.8311], ["O", 0.6044, 0.1651, 0.9198], ["O", 0.1548, 0.3521, 0.733], ["O", 0.6534, 0.8658, 0.6382], ["O", 0.333, 0.9594, 0.9171], ["O", 0.2288, 0.6995, 0.8368], ["Si", 0.1565, 0.3579, 0.8987], ["O", 0.0673, 0.5739, 0.7903], ["O", 0.1813, 0.3694, 0.9661], ["O", 0.1046, 0.9619, 0.9163], ["O", 0.7781, 0.6675, 0.808], ["O", 0.4196, 0.2727, 0.8496], ["O", 0.3013, 0.7811, 0.6862], ["O", 0.023, 0.2764, 0.6774], ["O", 0.1223, 0.7533, 0.8858], ["Tm", 0.3924, 0.5009, 0.7706], ["Si", 0.4183, 0.9287, 0.7036], ["Si", 0.8956, 0.9011, 0.7305], ["O", 0.4891, 0.9841, 0.9638], ["O", 0.2455, 0.0144, 0.8651], ["O", 0.3215, 0.6574, 0.9653], ["Tm", 0.5603, 0.8563, 0.759], ["O", 0.4815, 0.3113, 0.9093], ["Si", 0.3275, 0.3982, 0.6613], ["O", 0.9556, 0.5283, 0.8575], ["O", 0.9239, 0.2468, 0.8201], ["O", 0.1811, 0.5045, 0.9173], ["O", 0.6867, 0.3652, 0.6394], ["O", 0.2933, 0.1328, 0.9633], ["Si", 0.3373, 0.1068, 0.8363], ["Si", 0.0816, 0.3299, 0.8362], ["O", 0.753, 0.913, 0.7365], ["O", 0.8051, 0.0155, 0.9106], ["Si", 0.3907, 0.1738, 0.6747], ["Si", 0.2043, 0.9251, 0.8949], ["O", 0.4525, 0.9557, 0.6385], ["Si", 0.8932, 0.4556, 0.7827], ["O", 0.1719, 0.8161, 0.6386], ["O", 0.0077, 0.0516, 0.6397], ["O", 0.9062, 0.817, 0.7008], ["O", 0.3778, 0.6903, 0.7903], ["O", 0.0094, 0.997, 0.9658], ["O", 0.5675, 0.9417, 0.6892], ["Si", 0.447, 0.3694, 0.8791], ["O", 0.928, 0.9431, 0.8206], ["Tm", 0.9565, 0.5085, 0.9031], ["O", 0.8288, 0.0064, 0.6818], ["Tm", 0.6691, 0.165, 0.8267], ["O", 0.4754, 0.4781, 0.6408], ["O", 0.5302, 0.895, 0.9109], ["O", 0.6122, 0.6118, 0.7637], ["O", 0.8882, 0.3011, 0.9146], ["O", 0.5525, 0.2704, 0.6873], ["O", 0.7558, 0.4678, 0.9133], ["Si", 0.2219, 0.6176, 0.8063], ["O", 0.5279, 0.5339, 0.9641], ["O", 0.8312, 0.5392, 0.7626], ["O", 0.6702, 0.8172, 0.9653], ["O", 0.6378, 0.8085, 0.8711], ["O", 0.3066, 0.2623, 0.6817], ["Si", 0.8844, 0.1883, 0.7854], ["O", 0.4505, 0.0681, 0.8237], ["Si", 0.786, 0.7026, 0.678], ["Si", 0.9336, 0.1276, 0.6591], ["O", 0.858, 0.1569, 0.9626], ["O", 0.0685, 0.2148, 0.9185], ["O", 0.6864, 0.6896, 0.9164], ["O", 0.1983, 0.3454, 0.6371], ["O", 0.3259, 0.6742, 0.6369], ["Si", 0.2367, 0.5066, 0.7137], ["O", 0.7199, 0.058, 0.788], ["O", 0.3476, 0.0275, 0.6924], ["O", 0.5691, 0.5301, 0.8694], ["O", 0.2026, 0.455, 0.8148], ["O", 0.8349, 0.7101, 0.6431], ["Si", 0.1832, 0.5119, 0.9528], ["O", 0.3062, 0.3801, 0.8875], ["O", 0.1502, 0.8488, 0.9651], ["O", 0.6372, 0.3328, 0.9623], ["O", 0.0502, 0.0598, 0.7305], ["O", 0.3256, 0.5066, 0.6849], ["O", 0.3639, 0.156, 0.639], ["Si", 0.0834, 0.6868, 0.8512], ["Si", 0.31, 0.8058, 0.6513], ["Si", 0.1443, 0.9888, 0.9509], ["O", 0.4417, 0.932, 0.738], ["Si", 0.8987, 0.1685, 0.9271], ["O", 0.3598, 0.6161, 0.7361], ["Si", 0.6807, 0.6899, 0.8809], ["Si", 0.9942, 0.4137, 0.6755], ["O", 0.0261, 0.1526, 0.7809], ["Si", 0.7061, 0.3869, 0.6747], ["Si", 0.1449, 0.2092, 0.7478]]}, "structure_after_r2scan": {"lattice_angstrom": [[9.228, 5.328, 0.0], [-9.228, 5.328, 0.0], [0.0, 0.0, 45.389]], "sites_fractional": [["Si", 0.0032, 0.497, 0.606], ["Si", 0.1638, 0.8299, 0.6027], ["Si", 0.0016, 0.0092, 0.6042], ["Si", 0.1731, 0.3342, 0.602], ["Si", 0.3323, 0.6652, 0.6009], ["Si", 0.3383, 0.1624, 0.6036], ["Si", 0.4965, 0.4963, 0.6045], ["Si", 0.6627, 0.8372, 0.6034], ["Si", 0.4915, 0.9919, 0.6034], ["Si", 0.6702, 0.3386, 0.6041], ["Si", 0.8325, 0.6739, 0.6072], ["Si", 0.831, 0.1651, 0.6021], ["C", 0.163, 0.6628, 0.5891], ["C", 0.3301, 0.9963, 0.5887], ["C", 0.1718, 0.1668, 0.5897], ["C", 0.3356, 0.501, 0.5888], ["C", 0.4985, 0.8325, 0.5882], ["C", 0.5017, 0.3334, 0.5902], ["C", 0.6642, 0.6668, 0.5921], ["C", 0.8323, 0.9995, 0.5891], ["C", 0.6624, 0.1655, 0.5912], ["C", 0.8386, 0.5064, 0.5921], ["C", 0.9987, 0.8372, 0.592], ["C", 0.0017, 0.3322, 0.5902], ["Si", 0.1651, 0.6653, 0.5481], ["Si", 0.3327, 0.9993, 0.5479], ["Si", 0.1677, 0.1661, 0.5483], ["Si", 0.3341, 0.5003, 0.5477], ["Si", 0.4999, 0.8334, 0.5476], ["Si", 0.5002, 0.3333, 0.5485], ["Si", 0.6661, 0.6663, 0.5492], ["Si", 0.8332, 0.9995, 0.5481], ["Si", 0.665, 0.166, 0.5487], ["Si", 0.8351, 0.5022, 0.5494], ["Si", 0.9995, 0.834, 0.5491], ["Si", 0.0006, 0.3337, 0.5484], ["C", 0.1667, 0.5, 0.5345], ["C", 0.3333, 0.8333, 0.5345], ["C", 0.1667, 1.0, 0.5345], ["C", 0.3333, 0.3333, 0.5345], ["C", 0.5, 0.6667, 0.5345], ["C", 0.5, 0.1667, 0.5345], ["C", 0.6667, 0.5, 0.5345], ["C", 0.8333, 0.8333, 0.5345], ["C", 0.6667, 1.0, 0.5345], ["C", 0.8333, 0.3333, 0.5345], ["C", 0.0, 0.6667, 0.5345], ["C", 0.0, 0.1667, 0.5345], ["Si", 0.1667, 0.5, 0.4928], ["Si", 0.3333, 0.8333, 0.4928], ["Si", 0.1667, 1.0, 0.4928], ["Si", 0.3333, 0.3333, 0.4928], ["Si", 0.5, 0.6667, 0.4928], ["Si", 0.5, 0.1667, 0.4928], ["Si", 0.6667, 0.5, 0.4928], ["Si", 0.8333, 0.8333, 0.4928], ["Si", 0.6667, 1.0, 0.4928], ["Si", 0.8333, 0.3333, 0.4928], ["Si", 0.0, 0.6667, 0.4928], ["Si", 0.0, 0.1667, 0.4928], ["C", 0.1667, 0.6667, 0.4789], ["C", 0.3333, 0.0, 0.4789], ["C", 0.1667, 0.1667, 0.4789], ["C", 0.3333, 0.5, 0.4789], ["C", 0.5, 0.8333, 0.4789], ["C", 0.5, 0.3333, 0.4789], ["C", 0.6667, 0.6667, 0.4789], ["C", 0.8333, 0.0, 0.4789], ["C", 0.6667, 0.1667, 0.4789], ["C", 0.8333, 0.5, 0.4789], ["C", 0.0, 0.8333, 0.4789], ["C", 0.0, 0.3333, 0.4789], ["Si", 0.1667, 0.6667, 0.4373], ["Si", 0.3333, 0.0, 0.4373], ["Si", 0.1667, 0.1667, 0.4373], ["Si", 0.3333, 0.5, 0.4373], ["Si", 0.5, 0.8333, 0.4373], ["Si", 0.5, 0.3333, 0.4373], ["Si", 0.6667, 0.6667, 0.4373], ["Si", 0.8333, 0.0, 0.4373], ["Si", 0.6667, 0.1667, 0.4373], ["Si", 0.8333, 0.5, 0.4373], ["Si", 0.0, 0.8333, 0.4373], ["Si", 0.0, 0.3333, 0.4373], ["C", 1.0, 0.5, 0.4236], ["C", 0.1667, 0.8333, 0.4236], ["C", 0.0, 0.0, 0.4236], ["C", 0.1667, 0.3333, 0.4236], ["C", 0.3333, 0.6667, 0.4236], ["C", 0.3333, 0.1667, 0.4236], ["C", 0.5, 0.5, 0.4236], ["C", 0.6667, 0.8333, 0.4236], ["C", 0.5, 1.0, 0.4236], ["C", 0.6667, 0.3333, 0.4236], ["C", 0.8333, 0.6667, 0.4236], ["C", 0.8333, 0.1667, 0.4236], ["Si", 1.0, 0.5, 0.3819], ["Si", 0.1667, 0.8333, 0.3819], ["Si", 0.0, 0.0, 0.3819], ["Si", 0.1667, 0.3333, 0.3819], ["Si", 0.3333, 0.6667, 0.3819], ["Si", 0.3333, 0.1667, 0.3819], ["Si", 0.5, 0.5, 0.3819], ["Si", 0.6667, 0.8333, 0.3819], ["Si", 0.5, 1.0, 0.3819], ["Si", 0.6667, 0.3333, 0.3819], ["Si", 0.8333, 0.6667, 0.3819], ["Si", 0.8333, 0.1667, 0.3819], ["C", 0.1667, 0.6667, 0.368], ["C", 0.3333, 0.0, 0.368], ["C", 0.1667, 0.1667, 0.368], ["C", 0.3333, 0.5, 0.368], ["C", 0.5, 0.8333, 0.368], ["C", 0.5, 0.3333, 0.368], ["C", 0.6667, 0.6667, 0.368], ["C", 0.8333, 0.0, 0.368], ["C", 0.6667, 0.1667, 0.368], ["C", 0.8333, 0.5, 0.368], ["C", 0.0, 0.8333, 0.368], ["C", 0.0, 0.3333, 0.368], ["H", 0.1667, 0.6667, 0.3444], ["H", 0.3333, 0.0, 0.3444], ["H", 0.1667, 0.1667, 0.3444], ["H", 0.3333, 0.5, 0.3444], ["H", 0.5, 0.8333, 0.3444], ["H", 0.5, 0.3333, 0.3444], ["H", 0.6667, 0.6667, 0.3444], ["H", 0.8333, 0.0, 0.3444], ["H", 0.6667, 0.1667, 0.3444], ["H", 0.8333, 0.5, 0.3444], ["H", 0.0, 0.8333, 0.3444], ["H", 0.0, 0.3333, 0.3444], ["Si", 0.0025, 0.5006, 0.9995], ["Si", 0.1642, 0.8337, 0.001], ["Si", 0.9977, 0.9983, 0.0015], ["Si", 0.1692, 0.3359, 0.0019], ["Si", 0.3352, 0.6682, 0.0014], ["Si", 0.327, 0.1616, 0.9992], ["Si", 0.5025, 0.5033, 0.0002], ["Si", 0.667, 0.831, 0.001], ["Si", 0.4981, 0.9971, 0.9994], ["Si", 0.66, 0.3305, 0.9977], ["Si", 0.832, 0.6678, 0.0008], ["Si", 0.8375, 0.1643, 0.998], ["C", 0.1664, 0.6677, 0.0139], ["C", 0.3336, 0.9996, 0.0139], ["C", 0.1652, 0.1672, 0.0142], ["C", 0.3363, 0.502, 0.0148], ["C", 0.5011, 0.8337, 0.0138], ["C", 0.4954, 0.331, 0.0125], ["C", 0.6668, 0.666, 0.0156], ["C", 0.8321, 0.999, 0.0139], ["C", 0.6681, 0.1665, 0.0113], ["C", 0.8323, 0.4977, 0.0115], ["C", 0.9982, 0.832, 0.0151], ["C", 0.9992, 0.333, 0.0136], ["Si", 0.1664, 0.6669, 0.0555], ["Si", 0.3336, 0.0001, 0.0554], ["Si", 0.1667, 0.167, 0.0557], ["Si", 0.3345, 0.5005, 0.0559], ["Si", 0.5001, 0.8332, 0.0555], ["Si", 0.4986, 0.3325, 0.0548], ["Si", 0.6666, 0.6666, 0.0561], ["Si", 0.833, 0.9998, 0.0555], ["Si", 0.6672, 0.1668, 0.0543], ["Si", 0.8331, 0.4991, 0.0546], ["Si", 0.9992, 0.8328, 0.056], ["Si", 0.9991, 0.3329, 0.0553], ["C", 0.1667, 0.5, 0.0692], ["C", 0.3333, 0.8333, 0.0692], ["C", 0.1667, 1.0, 0.0692], ["C", 0.3333, 0.3333, 0.0692], ["C", 0.5, 0.6667, 0.0692], ["C", 0.5, 0.1667, 0.0692], ["C", 0.6667, 0.5, 0.0692], ["C", 0.8333, 0.8333, 0.0692], ["C", 0.6667, 1.0, 0.0692], ["C", 0.8333, 0.3333, 0.0692], ["C", 0.0, 0.6667, 0.0692], ["C", 0.0, 0.1667, 0.0692], ["Si", 0.1667, 0.5, 0.1109], ["Si", 0.3333, 0.8333, 0.1109], ["Si", 0.1667, 1.0, 0.1109], ["Si", 0.3333, 0.3333, 0.1109], ["Si", 0.5, 0.6667, 0.1109], ["Si", 0.5, 0.1667, 0.1109], ["Si", 0.6667, 0.5, 0.1109], ["Si", 0.8333, 0.8333, 0.1109], ["Si", 0.6667, 1.0, 0.1109], ["Si", 0.8333, 0.3333, 0.1109], ["Si", 0.0, 0.6667, 0.1109], ["Si", 0.0, 0.1667, 0.1109], ["C", 0.1667, 0.6667, 0.1248], ["C", 0.3333, 0.0, 0.1248], ["C", 0.1667, 0.1667, 0.1248], ["C", 0.3333, 0.5, 0.1248], ["C", 0.5, 0.8333, 0.1248], ["C", 0.5, 0.3333, 0.1248], ["C", 0.6667, 0.6667, 0.1248], ["C", 0.8333, 0.0, 0.1248], ["C", 0.6667, 0.1667, 0.1248], ["C", 0.8333, 0.5, 0.1248], ["C", 0.0, 0.8333, 0.1248], ["C", 0.0, 0.3333, 0.1248], ["Si", 0.1667, 0.6667, 0.1664], ["Si", 0.3333, 0.0, 0.1664], ["Si", 0.1667, 0.1667, 0.1664], ["Si", 0.3333, 0.5, 0.1664], ["Si", 0.5, 0.8333, 0.1664], ["Si", 0.5, 0.3333, 0.1664], ["Si", 0.6667, 0.6667, 0.1664], ["Si", 0.8333, 0.0, 0.1664], ["Si", 0.6667, 0.1667, 0.1664], ["Si", 0.8333, 0.5, 0.1664], ["Si", 0.0, 0.8333, 0.1664], ["Si", 0.0, 0.3333, 0.1664], ["C", 1.0, 0.5, 0.1802], ["C", 0.1667, 0.8333, 0.1802], ["C", 0.0, 0.0, 0.1802], ["C", 0.1667, 0.3333, 0.1802], ["C", 0.3333, 0.6667, 0.1802], ["C", 0.3333, 0.1667, 0.1802], ["C", 0.5, 0.5, 0.1802], ["C", 0.6667, 0.8333, 0.1802], ["C", 0.5, 1.0, 0.1802], ["C", 0.6667, 0.3333, 0.1802], ["C", 0.8333, 0.6667, 0.1802], ["C", 0.8333, 0.1667, 0.1802], ["Si", 1.0, 0.5, 0.2219], ["Si", 0.1667, 0.8333, 0.2219], ["Si", 0.0, 0.0, 0.2219], ["Si", 0.1667, 0.3333, 0.2219], ["Si", 0.3333, 0.6667, 0.2219], ["Si", 0.3333, 0.1667, 0.2219], ["Si", 0.5, 0.5, 0.2219], ["Si", 0.6667, 0.8333, 0.2219], ["Si", 0.5, 1.0, 0.2219], ["Si", 0.6667, 0.3333, 0.2219], ["Si", 0.8333, 0.6667, 0.2219], ["Si", 0.8333, 0.1667, 0.2219], ["C", 0.1667, 0.6667, 0.2358], ["C", 0.3333, 0.0, 0.2358], ["C", 0.1667, 0.1667, 0.2358], ["C", 0.3333, 0.5, 0.2358], ["C", 0.5, 0.8333, 0.2358], ["C", 0.5, 0.3333, 0.2358], ["C", 0.6667, 0.6667, 0.2358], ["C", 0.8333, 0.0, 0.2358], ["C", 0.6667, 0.1667, 0.2358], ["C", 0.8333, 0.5, 0.2358], ["C", 0.0, 0.8333, 0.2358], ["C", 0.0, 0.3333, 0.2358], ["H", 0.1667, 0.6667, 0.2594], ["H", 0.3333, 0.0, 0.2594], ["H", 0.1667, 0.1667, 0.2594], ["H", 0.3333, 0.5, 0.2594], ["H", 0.5, 0.8333, 0.2594], ["H", 0.5, 0.3333, 0.2594], ["H", 0.6667, 0.6667, 0.2594], ["H", 0.8333, 0.0, 0.2594], ["H", 0.6667, 0.1667, 0.2594], ["H", 0.8333, 0.5, 0.2594], ["H", 0.0, 0.8333, 0.2594], ["H", 0.0, 0.3333, 0.2594], ["O", 0.8322, 0.1624, 0.6378], ["Si", 0.7759, 0.6409, 0.7723], ["O", 0.9104, 0.3127, 0.7654], ["O", 0.0147, 0.4849, 0.6425], ["O", 0.0447, 0.7729, 0.8311], ["O", 0.6835, 0.0644, 0.8657], ["O", 0.1019, 0.5144, 0.7013], ["Si", 0.4934, 0.9952, 0.9287], ["O", 0.832, 0.3564, 0.6859], ["Si", 0.6612, 0.8781, 0.6741], ["O", 0.6436, 0.7223, 0.6827], ["O", 0.8145, 0.6722, 0.9649], ["Si", 0.6669, 0.946, 0.8887], ["O", 0.778, 0.3639, 0.8079], ["O", 0.0357, 0.5079, 0.9627], ["O", 0.0803, 0.3659, 0.869], ["O", 0.8356, 0.7343, 0.8651], ["Si", 0.6729, 0.674, 0.9512], ["O", 0.8994, 0.7955, 0.7586], ["Si", 0.0755, 0.0722, 0.8118], ["O", 0.726, 0.5292, 0.6873], ["O", 0.2182, 0.0608, 0.8089], ["O", 0.1222, 0.1916, 0.8373], ["Si", 0.6244, 0.3156, 0.9264], ["O", 0.2931, 0.256, 0.7636], ["Si", 0.8919, 0.769, 0.8314], ["O", 0.6111, 0.1591, 0.9207], ["O", 0.1559, 0.342, 0.7331], ["O", 0.6528, 0.8628, 0.6383], ["O", 0.3393, 0.961, 0.9162], ["O", 0.227, 0.683, 0.8374], ["Si", 0.1578, 0.3499, 0.8986], ["O", 0.0666, 0.5638, 0.7902], ["O", 0.181, 0.3645, 0.9661], ["O", 0.1062, 0.9563, 0.9165], ["O", 0.7807, 0.6545, 0.8083], ["O", 0.4213, 0.264, 0.8489], ["O", 0.2984, 0.775, 0.686], ["O", 0.0208, 0.2712, 0.6773], ["O", 0.1286, 0.7494, 0.8861], ["Tm", 0.3882, 0.486, 0.7708], ["Si", 0.4134, 0.9206, 0.704], ["Si", 0.8927, 0.8883, 0.7305], ["O", 0.4859, 0.9779, 0.964], ["O", 0.2393, 0.0084, 0.8649], ["O", 0.3215, 0.6532, 0.9651], ["Tm", 0.5571, 0.8444, 0.7593], ["O", 0.4834, 0.2995, 0.9084], ["Si", 0.3296, 0.3941, 0.6612], ["O", 0.9554, 0.5206, 0.8594], ["O", 0.9221, 0.2334, 0.8202], ["O", 0.1855, 0.498, 0.9171], ["O", 0.6862, 0.3616, 0.6393], ["O", 0.2929, 0.1306, 0.9633], ["Si", 0.3349, 0.0964, 0.8362], ["Si", 0.0809, 0.3167, 0.836], ["O", 0.7512, 0.9012, 0.7366], ["O", 0.8059, 0.0085, 0.911], ["Si", 0.3887, 0.1652, 0.6747], ["Si", 0.2064, 0.9213, 0.895], ["O", 0.4519, 0.9532, 0.6387], ["Si", 0.8929, 0.445, 0.7825], ["O", 0.1719, 0.8137, 0.6387], ["O", 0.0039, 0.0469, 0.6397], ["O", 0.9006, 0.8049, 0.7006], ["O", 0.3758, 0.6781, 0.7906], ["O", 0.0093, 0.9945, 0.9656], ["O", 0.5635, 0.935, 0.6895], ["Si", 0.4481, 0.3599, 0.8787], ["O", 0.9275, 0.9299, 0.8203], ["Tm", 0.9604, 0.5062, 0.9053], ["O", 0.8255, 0.0018, 0.6821], ["Tm", 0.6681, 0.1574, 0.8275], ["O", 0.476, 0.4754, 0.6407], ["O", 0.5303, 0.8867, 0.9116], ["O", 0.6112, 0.602, 0.7646], ["O", 0.8932, 0.2962, 0.9142], ["O", 0.5525, 0.2536, 0.6866], ["O", 0.7563, 0.4605, 0.9141], ["Si", 0.2198, 0.605, 0.8064], ["O", 0.5266, 0.5303, 0.9642], ["O", 0.8285, 0.5267, 0.7624], ["O", 0.6689, 0.8136, 0.9651], ["O", 0.6379, 0.8002, 0.8713], ["O", 0.3124, 0.2607, 0.6821], ["Si", 0.882, 0.1768, 0.7856], ["O", 0.4466, 0.0528, 0.8247], ["Si", 0.7788, 0.6927, 0.6777], ["Si", 0.9297, 0.122, 0.6592], ["O", 0.8578, 0.1541, 0.9626], ["O", 0.0694, 0.2073, 0.9185], ["O", 0.6838, 0.6806, 0.9164], ["O", 0.1994, 0.3401, 0.6374], ["O", 0.3255, 0.6716, 0.6369], ["Si", 0.2358, 0.4977, 0.7138], ["O", 0.7174, 0.0469, 0.788], ["O", 0.3414, 0.0192, 0.693], ["O", 0.5695, 0.5213, 0.8691], ["O", 0.1993, 0.4406, 0.8138], ["O", 0.8315, 0.7018, 0.6431], ["Si", 0.1853, 0.5068, 0.9526], ["O", 0.307, 0.3692, 0.8876], ["O", 0.1511, 0.8467, 0.9651], ["O", 0.6329, 0.3261, 0.9625], ["O", 0.0469, 0.0478, 0.7302], ["O", 0.325, 0.5008, 0.6849], ["O", 0.3603, 0.1503, 0.6391], ["Si", 0.0849, 0.6765, 0.8521], ["Si", 0.3096, 0.803, 0.6512], ["Si", 0.1446, 0.9864, 0.951], ["O", 0.4356, 0.9192, 0.7384], ["Si", 0.9, 0.1622, 0.9274], ["O", 0.3582, 0.6054, 0.7366], ["Si", 0.6802, 0.6811, 0.881], ["Si", 0.9949, 0.4104, 0.6754], ["O", 0.0234, 0.1402, 0.7807], ["Si", 0.7029, 0.3791, 0.6745], ["Si", 0.1424, 0.1965, 0.7475]]}, "definitions": "The barrier for holes is the channel's valence edge less the insulator's, and that for electrons is the insulator's conduction edge less the channel's. By our own rule, the glass's valence edge passes over one filled level for every 20 anions, which in oxides usually puts it 0.2 to 0.7 eV under the highest, and with nitrogen can put it further. Its conduction edge passes over up to as many empty levels that are spread over fewer than ten atoms.", "run_times": ["r²SCAN and HSE06 on the channel's crystal in our DFT code (8 atoms): 8 s on 16 vCPUs (Intel Xeon).", "melt, quench and vibrations of the glass with PET-MAD, 6 runs (115 atoms): 1,721 to 2,718 s each on 4 vCPUs (AMD EPYC).", "r²SCAN relaxation of the glass in our DFT code, 6 runs (115 atoms): 211 to 540 s each on 16 vCPUs (Intel Xeon).", "levels of the glass in our DFT code, once with HSE06 and twice with dielectric-dependent PBE0, 6 runs (115 atoms): 293 to 575 s each on 16 vCPUs (Intel Xeon).", "melt and quench of the insulator on the channel with PET-MAD, 10 runs (286 atoms): 1,356 to 2,663 s each on 16 vCPUs (AMD EPYC).", "r²SCAN relaxation of the stack in our DFT code, 10 runs (382 atoms): 235 to 576 s each on 16 vCPUs (Intel Xeon)."]}